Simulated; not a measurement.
{"formula": "HgGa2Te3S", "space_group": "P1", "property": "Bader charges", "method": {"name": "r²SCAN+rVV10, with Bader's analysis of the density", "program": "our DFT code", "known_error": "In our tests on over 100 crystals, our DFT code's and VASP's mean charges of an element differed by 0.01 e in the median, and by about 0.3 e at most, in perchlorates, where our DFT code's match a calculation with all the electrons."}, "notes": ["A Bader charge is not an oxidation state: in a salt it's usually smaller, and in an alloy it also counts how the atoms share the space.", "Our own script averages the atoms' charges, and gives any maximum of the density on a bond between two like atoms of a non-metal or metalloid to those atoms.", "The values leave out spin–orbit coupling.", "The remaining notes are on the crystal's structure and ground state.", "Without spin–orbit coupling, a narrow gap in r²SCAN+rVV10 of a compound of Sb, Te, Hg or Tl can be too wide as well as too narrow.", "With spin–orbit coupling a gap in r²SCAN+rVV10 is usually too narrow, so it needn't be nearer the real one than the gap without."], "structure": {"cell": {"a": 6.001, "b": 6.067, "c": 7.026, "alpha": 115.07, "beta": 113.23, "gamma": 91.86}, "sites": [["Hg", "1a", 0, 0, 0], ["Ga", "1a", 0.5151, 0.5172, 0.9856], ["Ga", "1a", 0.7392, 0.2816, 0.514], ["Te", "1a", 0.1311, 0.1283, 0.7098], ["Te", "1a", 0.3893, 0.8642, 0.2782], ["Te", "1a", 0.8927, 0.4316, 0.2772], ["S", "1a", 0.6146, 0.6062, 0.7376]], "relaxed_in": "r²SCAN+rVV10", "starting_structure": "a calculated one from the Open Quantum Materials Database"}, "values": {"mean_charges_e": {"Hg": 0.24, "Ga": 0.84, "Te": -0.37, "S": -0.83}, "mean_basin_volumes_Å3": {"Hg": 27.8, "Ga": 16.7, "Te": 38.6, "S": 29.8}}, "ground_state": {"method": "r²SCAN+rVV10", "program": "our DFT code", "energy_above_hull_meV_per_atom": 33, "magnetic_order": "none"}, "run_times": {"this_property": ["Our DFT code, r²SCAN+rVV10 single point with Bader charges (7 atoms, 180 k-points): 19 s on 16 vCPUs (Intel Xeon)."]}}